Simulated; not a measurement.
{"formula": "CePdHg", "space_group": "P-62m", "property": "orbital make-up of the electronic states", "method": {"name": "r²SCAN, with Löwdin's projections of the states", "program": "our DFT code", "known_error": "In our tests on 61 crystals, our DFT code and VASP agreed within 0.05 eV on a centre and 1 point on a share nine times in ten, but another choice of orbitals often changes a share by 10 to 60% of itself, and typically moves a centre by 0.1 eV, or by 0.3 for an early metal's d and 0.7 for a metal's p."}, "notes": ["Our DFT code projects the states on free atoms' orbitals, made orthogonal by Löwdin's method, and our own script averages over energy, so counts and shares are approximate.", "The values leave out spin–orbit coupling.", "The remaining notes are on the crystal's structure and ground state.", "r²SCAN leaves the 4f electron of trivalent Ce at the Fermi level, which can make an insulator a metal. A partly filled 4f shell has several states in r²SCAN, and a calculation can end in one that is up to 0.1 eV per atom above the lowest.", "r²SCAN can give a metal moments that are too large, or that the real one lacks, and can choose the wrong order."], "caution": "The crystal's structure or ground state is in some doubt; see the notes after the results.", "structure": {"cell": {"a": 7.768, "c": 3.973}, "sites": [["Ce", "3f", 0.3995, 0, 0], ["Pd", "1a", 0, 0, 0], ["Pd", "2d", "1/3", "2/3", 0.5], ["Hg", "3g", 0.7386, 0, 0.5]], "relaxed_in": "r²SCAN", "starting_structure": "a calculated one from the Materials Project"}, "values": {"filled_shells": null, "shares_at_the_fermi_level_percent": null}, "ground_state": {"method": "r²SCAN", "program": "our DFT code", "energy_above_hull_meV_per_atom": 0, "magnetic_order": "antiferromagnetic", "kind_of_order_is_decided_in_this_method": false}, "notes_on_the_results": {"notes": ["A run for this analysis departs from the ground state's: a moment differs by 1.93 μB. So one of the two isn't converged, or they are in different states. For that reason its figures, which follow, don't count as the crystal's values. Filled states per atom, of the shells that this analysis covers, with their centre, and in brackets their mean energies around the 10% and the 90% mark: Ce 5d, 2.3 electrons at −2.31 eV (−6.19 to −0.23); Ce 4f, 1.2 electrons at −0.44 eV (−1.88 to −0.17); Pd 4d, 9.3 electrons at −3.16 eV (−4.12 to −2.39); Hg 5d, 9.9 electrons at −7.68 eV (−7.95 to −7.19). Energies are from the Fermi level, and states are counted down to −12 eV, or −17 for Ce 5d and Hg 5d. A shell may have gaps between its marks, and a little weight in a distant band can pull either one far out. The d shell of Ce is wide enough to take in part of its neighbours' states, so its count can be too high.", "A run for this analysis departs from the ground state's: a moment differs by 1.93 μB. So one of the two isn't converged, or they are in different states. For that reason its figures, which follow, don't count as the crystal's values. States at the Fermi level, per eV and per atom of each element: Ce 5d 1.078, Ce 4f 0.685, Pd 4d 0.130 and Hg 5d 0.024. So the states there are 41% Ce 5d, 26% Ce 4f, 5% Pd 4d, 1% Hg 5d and 27% in other orbitals. The d shell of Ce is wide enough to take in part of its neighbours' states, so its share can be too high. All the states, of both spins, per eV and atom: 0.873 at the Fermi level. Below it they average 0.838 over 0.3 eV and 0.657 over 1.5 eV, and above it 0.835 and 2.491. Within 1.5 eV of the Fermi level, and averaged over about 0.1 eV, that density is highest (7.57) at +1.45 eV. It is lowest (0.29) at −0.95 eV.", "The remaining notes are on the crystal's structure and ground state.", "The magnetic order is undecided, since the states that were compared may fill their orbitals differently."]}, "run_times": {"this_property": ["Our DFT code, r²SCAN single point with density of states, 2 runs (18 atoms, 900-point k-mesh for the density of states, spin-polarised): 2.7 min (180 k-points) and 4.5 min (448 k-points) on 16 vCPUs (AMD EPYC)."]}}